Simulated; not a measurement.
{"subject": "Diffusion of one Cl adatom on bare TiN(111), ending in Ti", "series": ["Adatoms on bare TiN(111), ending in Ti, in which the adatom changes", "Cl adatoms on bare faces of compounds and semiconductors, in which the substrate changes"], "substrate": "The cell has Ti₄₈N₃₆O₁₂ and one adatom, in 10.35 × 10.35 Å at 120°, and is 23.7 Å high. The slab was cut from the bulk crystal, with 7 atomic layers, of which 4 are Ti. The lowest 3 are held at the bulk's places. A held layer of O covers its back. Its lattice constants are r²SCAN+rVV10's. This slab's lowest state is magnetic in r²SCAN+rVV10, and more weakly so in RPBE, which wasn't checked against a measurement. In rev-vdW-DF2 the slab's moments of over 0.3 μB are all parallel. The clean slab was relaxed in each semilocal method, also from one random shake, which found nothing lower by over 0.02 eV.", "method": {"rev-vdW-DF2": "Plane-wave PAW in the DFT code, with a cutoff of 510 eV (the middle of a smooth one), 3 × 3 k-points centred on Γ, Gaussian smearing of 0.15 eV extrapolated to zero, and a dipole correction. Spin is collinear, with a free moment. Each site and saddle is converged to 0.03 eV/Å on DFT's own forces, and each saddle's DFT curvature along its path is negative or nearly zero, unless a doubt says otherwise. Forces had an SCF tolerance of 1e-6 eV an atom, which is looser than the default. Each energy had the default, and the program's search for lower electronic states. In a magnetic slab that search keeps the order of the slab's moments.", "r²SCAN+rVV10": "Converged in the same way in the same cell, with a cutoff of 570 eV. Its points began at rev-vdW-DF2's, and it had no search of its own for other sites or paths.", "RPBE": "Converged in the same way in the same cell, with a cutoff of 510 eV. Its points began at rev-vdW-DF2's, and it had no search of its own for other sites or paths.", "search": "The learned potential PET-MAD-S v1.6.0 and then PET-OMAD-S v1.0.0, corrected to this case's 39 rev-vdW-DF2 points, proposed the structures. From 6 unlike places it found 2 sites and traced 2 paths between sites. Exchange with the surface's atoms isn't covered. Every energy here is DFT's, but which sites a saddle joins, and the stability of each point in other directions, rest on that corrected potential.", "left_out": "The energies have no zero-point or thermal part, and no spin–orbit coupling. The cell is neutral, and the surface has no defects but those named."}, "known_errors": ["Against 87 measured barriers on flat faces, mostly of metals, r²SCAN+rVV10's median error is 26% (0.08 eV), more often too high than too low, which misses our mark of 20%. Between cases that share an adatom or a substrate and differ by over 0.1 eV, it has the right order in 169 of 186 pairs, with a mean error of 47% of the mean difference. The measurements have errors too, and those of different laboratories sometimes differ severalfold. Only 9 of them aren't on metals (Ge(001), Si(001), TiO2(110), graphene), and there the median error is 31% (0.09 eV), or 26% in PBEsol.", "Against 26 measured adsorption energies of metal atoms, nearly all on metals, r²SCAN+rVV10's median error is 26% (0.53 eV; always guessing the measured median gives 15%), and it binds too strongly in 21. That misses our mark of 10%.", "A harder search from other starts, begun on another potential, was made for 19 random cases of this sort (4 slower ones, on the less symmetric faces above all, had not ended, and may do worse). It changed 1 of 18 barriers by over 0.03 eV (+0.12 eV), and 3 more had a value in only one of the searches. Rearranged structures are only met by chance, and it met one over 0.1 eV below the usual search's lowest in 4 of those cases. In one its lowest site was 0.1 eV (3%) lower.", "Thicker or wider slabs of this sort weren't tried with an adatom."], "meanings": "An adsorption energy is from the clean slab and the free atom, and is negative where the atom binds. A barrier for hopping is the highest saddle on the lowest route that was found from the adatom's lowest site to a copy of it, less that site's energy. A structure counts as rearranged, and not as a site, if an atom of the slab has left its place, or if the adatom lies over 2 Å below where it would touch the slab from above (by covalent radii).", "doubts": ["Some of these results are doubtful; see the notes after them."], "energies_eV": {"barrier for hopping, in the easiest direction": {"rev-vdW-DF2": 0.254, "r²SCAN+rVV10": 0.34, "RPBE": 0.251}, "adsorption energy": {"rev-vdW-DF2": -5.374, "r²SCAN+rVV10": -5.413, "RPBE": -4.737}}, "agreement_between_methods": ["The barrier for hopping spans 0.089 eV among these 3 methods, or 32% of their mean size.", "The adsorption energy spans 0.676 eV among these 3 methods, or 13% of their mean size.", "They agree on the sign of each energy that more than one of them gives."], "rates_per_second": {"about": "At 25, 100, 250 and 400 °C, for crossing one copy of that saddle from the site that its barrier counts from, by transition-state theory with no tunnelling or recrossing. Every method takes rev-vdW-DF2's prefactors, which treat the adatom alone, on a held slab, as a quantum harmonic oscillator. The prefactors haven't been checked against measurements, and an error of 0.1 eV in a barrier changes a rate 49-fold at 25 °C and 5.6-fold at 400 °C.", "hopping, in the easiest direction": {"prefactor": "3.5e12, 3.5e12, 3.5e12, 3.5e12 (from vibrations of 4.3, 4.3 and 7.9 THz at the site, and 5.3 and 8.0 THz across the saddle)", "rev-vdW-DF2": "1.8e8, 1.3e9, 1.2e10, 4.3e10", "r²SCAN+rVV10": "6.2e6, 8.9e7, 1.8e9, 9.8e9", "RPBE": "2.0e8, 1.4e9, 1.3e10, 4.6e10", "fastest_over_slowest": "32, 16, 7.2, 4.6"}}, "routes_in_rev-vdW-DF2": {"barrier for hopping, in the easiest direction": "Routes of this height span the whole plane. On the corrected potential one of them has 2 moves, of 1.7 and 1.7 Å, and advances by (0.0, 3.0) Å."}, "sites_and_saddles_in_rev-vdW-DF2": {"lowest site": {"nearest_neighbours_A": "3 Ti at 2.50", "height_over_the_clean_slab's_outermost_atom_A": 1.8, "most_displaced_atom_of_the_slab": "Ti, by 0.03 Å", "adatom's_Bader_charge_e": -0.78, "adatom's_Hirshfeld_moment_muB_along_the_top_layer's": 0.07, "change_in_the_work_function_eV": -0.08, "atoms_around_the_adatom_A": "Cl 0.00 0.00 0.00; Ti -1.74 0.00 -1.80; Ti 0.87 -1.50 -1.80; Ti 0.87 1.50 -1.80; N -0.86 1.49 -2.89; N -0.86 -1.49 -2.90; N 1.73 0.00 -2.89; Ti -1.74 3.01 -1.80; Ti -1.74 -3.01 -1.81; Ti 3.47 0.00 -1.80; Ti 0.00 0.00 -4.14"}, "saddle of the hop": {"energy_over_the_lowest_site_eV": 0.254, "nearest_neighbours_A": "2 Ti at 2.41", "height_over_the_clean_slab's_outermost_atom_A": 1.87, "most_displaced_atom_of_the_slab": "Ti, by 0.03 Å", "adatom's_Bader_charge_e": -0.74, "adatom's_Hirshfeld_moment_muB_along_the_top_layer's": 0.01, "change_in_the_work_function_eV": -0.07, "adatom's_rough_share_of_the_motion_along_the_path": 0.98, "atoms_around_the_adatom_A": "Cl 0.00 0.00 0.00; Ti -1.26 -0.86 -1.86; Ti 1.38 0.66 -1.86; N -0.37 0.65 -2.98; Ti -1.23 2.13 -1.85; Ti 1.36 -2.35 -1.86; N -0.37 -2.34 -2.97; N 2.21 -0.85 -2.97"}, "other site 1": {"energy_over_the_lowest_site_eV": 0.082, "nearest_neighbours_A": "2 Ti at 2.50, 1 Ti at 2.51", "height_over_the_clean_slab's_outermost_atom_A": 1.83, "most_displaced_atom_of_the_slab": "N, by 0.03 Å", "adatom's_Bader_charge_e": -0.75, "adatom's_Hirshfeld_moment_muB_along_the_top_layer's": 0.07, "change_in_the_work_function_eV": -0.07, "atoms_around_the_adatom_A": "Cl 0.00 0.00 0.00; Ti -0.86 1.49 -1.82; Ti 1.72 0.00 -1.82; Ti -0.86 -1.49 -1.82; N 0.00 0.00 -2.97; Ti 1.73 3.00 -1.84; Ti -3.47 0.00 -1.84; Ti 1.74 -3.01 -1.84; N 0.01 2.98 -2.94; N 2.58 1.49 -2.94; N -2.59 1.48 -2.94; N -2.59 -1.49 -2.94; N 2.58 -1.50 -2.94; N 0.01 -2.99 -2.94"}}, "clean_surface": {"work_function_eV": {"rev-vdW-DF2": 4.71, "r²SCAN+rVV10": 4.57, "RPBE": 4.34}, "top_layer's_d_band_centre_from_the_Fermi_level_eV": {"rev-vdW-DF2": {"Ti": 1.06}}, "largest_Hirshfeld_moment_of_an_atom_muB": {"rev-vdW-DF2": 0.62, "r²SCAN+rVV10": 0.79, "RPBE": 0.7}}, "free_atom": {"moment_muB": {"rev-vdW-DF2": 1.0, "r²SCAN+rVV10": 1.0, "RPBE": 1.0}}, "notes_on_the_results": {"doubts": ["For the lowest site, saddle of the hop and other site 1, the program warned in rev-vdW-DF2 that it couldn't confirm the electronic state as the lowest.", "For the lowest site, saddle of the hop and other site 1, the program warned in r²SCAN+rVV10 that it couldn't confirm the electronic state as the lowest.", "For the lowest site and other site 1, the program warned in RPBE that it couldn't confirm the electronic state as the lowest."]}, "run_times": ["r²SCAN+rVV10 relaxation of a clean slab (96 atoms): 1,383 s on 16 vCPUs (AMD EPYC).", "rev-vdW-DF2 relaxation of a clean slab, 2 runs (96 atoms): 55 to 459 s each on 16 vCPUs (AMD EPYC).", "search for sites and paths on the learned potential PET-MAD-S v1.6.0 (97 atoms): 78 s on 8 vCPUs (Intel Xeon).", "rev-vdW-DF2 single points that steer the search in the DFT code, 3 runs (97 atoms): 220 to 305 s each on 16 vCPUs (AMD EPYC, Intel Xeon, Intel Xeon 6975P-C).", "search for sites and paths on the learned potential PET-OMAD-S v1.0.0, corrected to the DFT points so far, 5 runs (97 atoms): 121 to 414 s each on 8 vCPUs (AMD EPYC).", "rev-vdW-DF2 points that settle a minimum, and its search for lower states, in the DFT code, 3 runs (97 atoms): 1,084 to 2,067 s each on 16 vCPUs (AMD EPYC, AMD EPYC 9755, Intel Xeon).", "rev-vdW-DF2 points that settle a saddle, and its search for lower states, in the DFT code, 2 runs (97 atoms): 3,290 to 7,314 s each on 16 vCPUs (Intel Xeon).", "rev-vdW-DF2 single point of a clean slab, with the search for lower states, in the DFT code (96 atoms): 538 s on 16 vCPUs (AMD EPYC).", "rev-vdW-DF2 states of a free atom in the DFT code (1 atoms): 149 s on 8 vCPUs (AMD EPYC).", "rev-vdW-DF2 single points for the adatom's vibrations in the DFT code, 2 runs (97 atoms): 437 to 646 s each on 16 vCPUs (Intel Xeon, Intel Xeon 6975P-C).", "r²SCAN+rVV10 single point of a clean slab, with the search for lower states, in the DFT code (96 atoms): 1,180 s on 16 vCPUs (AMD EPYC).", "r²SCAN+rVV10 states of a free atom in the DFT code (1 atoms): 914 s on 8 vCPUs (Intel Xeon).", "r²SCAN+rVV10 points that settle a minimum, and its search for lower states, in the DFT code, 2 runs (97 atoms): 1,078 to 1,233 s each on 32 vCPUs (AMD EPYC, Intel Xeon).", "r²SCAN+rVV10 points that settle a saddle, and its search for lower states, in the DFT code (97 atoms): 1,746 s on 32 vCPUs (Intel Xeon).", "RPBE relaxation of a clean slab, 2 runs (96 atoms): 45 to 466 s each on 16 vCPUs (AMD EPYC).", "RPBE single point of a clean slab, with the search for lower states, in the DFT code (96 atoms): 516 s on 16 vCPUs (AMD EPYC).", "RPBE states of a free atom in the DFT code (1 atoms): 71 s on 8 vCPUs (Intel Xeon).", "RPBE points that settle a minimum, and its search for lower states, in the DFT code, 2 runs (97 atoms): 1,228 to 2,448 s each on 16 vCPUs (Intel Xeon).", "RPBE points that settle a saddle, and its search for lower states, in the DFT code (97 atoms): 1,374 s on 16 vCPUs (Intel Xeon)."]}